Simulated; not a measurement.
{"formula": "C10H8N2", "space_group": "P2_1/c", "property": "refractive index and optical absorption", "method": {"name": "r²SCAN+rVV10 by independent particles, moved to HSE06's gap, without excitons, local fields, phonons or spin–orbit coupling", "program": "dft", "known_error": "In our tests on three crystals of molecules or rare-gas atoms the refractive index was 6 to 9% too high, partly because their relaxed cells are denser than the measured ones."}, "notes": ["Local fields, which are strong in a molecule or a molecular ion, would lower the index most along its bonds, and can halve the birefringence.", "The onsets rest on HSE06's gap, which is too narrow in such crystals, and leave out excitons, which lower a real edge and so take back much of that error, or reverse it. In our two tests, that gap lay 0.3 and 0.4 eV above the measured edge of absorption.", "The remaining notes are on the crystal's structure and ground state.", "In a crystal of molecules, the gap in r²SCAN+rVV10 was typically 35 to 45% narrower than by G₀W₀ in our tests."], "structure": {"cell": {"a": 3.834, "b": 9.19, "c": 11.444, "beta": 92.13}, "sites": [["C", "4e", 0.0138, 0.1488, 0.4646], ["C", "4e", 0.03, 0.1964, 0.9257], ["C", "4e", 0.1314, 0.6098, 0.9306], ["C", "4e", 0.1441, 0.0356, 0.3965], ["C", "4e", 0.4167, 0.104, 0.2043], ["H", "4e", 0.0864, 0.6836, 0.6623], ["H", "4e", 0.1061, 0.6259, 0.5146], ["H", "4e", 0.2411, 0.6933, 0.8761], ["H", "4e", 0.2998, 0.1586, 0.9224], ["N", "4e", 0.2928, 0.0701, 0.2923]], "relaxed_in": "r²SCAN+rVV10", "starting_structure": "a measured one from the Crystallography Open Database"}, "values": {"refractive_index_at_long_wavelengths": 1.8, "electronic_permittivity": 3.25, "refractive_index_at_589_nm": 1.87, "refractive_index_at_589_nm_by_polarisation": {"at 28° from a": 1.52, "along b": 1.84, "at 26° from c": 2.18}, "birefringence_at_long_wavelengths": 0.563, "birefringence_at_589_nm": 0.654, "abbe_number": 16, "onset_of_direct_absorption_at_1_per_μm_eV": 4.03, "onset_above_band_gap_eV": 0.0, "onset_of_direct_absorption_at_10_per_μm_eV": 4.11, "direct_absorption_at_589_nm_per_μm": 0, "efficiency_of_an_ideal_solar_cell_0.5_μm_thick_by_direct_absorption_percent": 0.0}, "ground_state": {"method": "r²SCAN+rVV10", "program": "dft", "energy_above_hull_meV_per_atom": 323, "magnetic_order": "none"}, "notes_on_the_results": {"notes": ["Every transition is moved up by 0.74 eV, which makes the least direct gap 4.03 eV, as in HSE06. That is also its band gap.", "The transition across r²SCAN+rVV10's least direct gap, at Γ, is weak: its Kane energy 2|p|²/m is 0.74 eV, as a mean over polarisations. The first transition at that point whose mean Kane energy is 1 eV or more lies 0.82 eV higher. But absorption is strong just above that gap, so the transition across the least direct gap doesn't describe the edge.", "Some polarisation reaches 1 per μm at 4.03 eV, and at 4.44 eV all of them do, a spread of 0.40 eV. The first polarisation lies at 41° from c and the last at 31° from a, 78° apart.", "Up to 11 eV, the mean ε₂, smoothed by 0.1 eV, has 6 peaks, of which the lowest in energy and the most prominent are 5.8 at 4.6 eV, 3.5 at 5.6 eV, 3.9 at 6.2 eV and 3.4 at 9.0 eV.", "The remaining notes are on the crystal's structure and ground state.", "Its volume ends 6% smaller than in the measured structure from which it began. The calculation leaves out thermal and zero-point expansion."]}, "run_times": {"this_property": ["HSE06 single point with band energies (40 atoms, 12 k-points, bands at 4 k-points): 13 s on 16 vCPUs (Intel Xeon).", "r²SCAN+rVV10 single point with independent-particle optics (40 atoms, 48 k-points, 156 bands, k·p interpolation between the k-points): 30 s on 16 vCPUs (Intel Xeon).", "r²SCAN+rVV10 single point with independent-particle optics (40 atoms, 48 k-points, 1 k-point for the optics, 57 empty bands): 18 s on 16 vCPUs (Intel Xeon).", "Together these used 16 vCPU-minutes."]}}